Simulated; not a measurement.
{"series": "Capture at the levels of Be_Si–Be_Si in 4H-SiC", "what_changes": "the charge", "about": "These values are gathered from the members' own records, and the series may have further members that aren't given here. A pair of members is compared in the methods that have both. The methods disagree on it if two put it in opposite orders, each by more than any stated margin, and it's otherwise too close to tell if one is within that margin. Signs are counted likewise. A percentage is null where the mean size is within the margin. Agreement between methods doesn't show that they're right.", "quantities": [{"quantity": "the level above the valence band, in eV", "methods_and_checks": ["DFT, in supercells of 120 to 224 sites, with the screened hybrid HSE06, r²SCAN with 1/ε∞ of exact exchange (DD-r²SCAN), the middle-range hybrid HISS and plain r²SCAN. Each has its own band edges and its own curves, along the line between the two charges' minima. A small v is a vacancy. HSE06's levels passed their lab check, missing 55 measured ones, mostly in Si, Ge and GaN, by 0.13 eV on average (10% of the gap), while HISS's and r²SCAN's failed it. HSE06's differences within a host missed by 0.14 eV, nearly their own mean size, its only three in oxides were about 0.4 eV too shallow, and no gate oxide or silicon nitride was checked."], "members": [{"member": "(0/-1)", "note": "It lies on the hexagonal site of Si and the hexagonal site of Si.", "DD-r²SCAN": 0.36, "HISS": 0.36}, {"member": "(-1/-2)", "note": "It lies on the hexagonal site of Si and the hexagonal site of Si. Its own record has further notes.", "HSE06": 0.84, "DD-r²SCAN": 0.95, "HISS": 1.17, "r²SCAN": 0.57}, {"member": "(-2/-3)", "note": "It lies on the hexagonal site of Si and the hexagonal site of Si. Its own record has further notes.", "HSE06": 1.65, "DD-r²SCAN": 1.75, "HISS": 1.8, "r²SCAN": 1.3}]}, {"quantity": "the mean of the two charges' relaxation energies, in eV", "methods_and_checks": ["DFT, in supercells of 120 to 224 sites, with the screened hybrid HSE06, r²SCAN with 1/ε∞ of exact exchange (DD-r²SCAN), the middle-range hybrid HISS and plain r²SCAN. Each has its own band edges and its own curves, along the line between the two charges' minima. A small v is a vacancy. These missed their lab check: 20 in HSE06, mostly in GaN, were too large by 0.17 eV on average (53% of their mean), as an offset and not a factor, though changes within a host were good to 28%."], "members": [{"member": "(0/-1)", "note": "It lies on the hexagonal site of Si and the hexagonal site of Si. HSE06's, DD-r²SCAN's and HISS's rest on an extended curve.", "HSE06": 0.25, "HISS": 0.54}, {"member": "(-1/-2)", "note": "It lies on the hexagonal site of Si and the hexagonal site of Si. Its own record has further notes. HSE06's and DD-r²SCAN's rest on an extended curve.", "HSE06": 0.52, "DD-r²SCAN": 0.55, "HISS": 0.75, "r²SCAN": 0.27}, {"member": "(-2/-3)", "note": "It lies on the hexagonal site of Si and the hexagonal site of Si. Its own record has further notes.", "HSE06": 0.53, "DD-r²SCAN": 0.53, "HISS": 0.62, "r²SCAN": 0.37}]}, {"quantity": "the classical barrier to capturing an electron, in eV, where the level is in the gap and the curves give one under 2.5", "methods_and_checks": ["DFT, in supercells of 120 to 224 sites, with the screened hybrid HSE06, r²SCAN with 1/ε∞ of exact exchange (DD-r²SCAN), the middle-range hybrid HISS and plain r²SCAN. Each has its own band edges and its own curves, along the line between the two charges' minima. A small v is a vacancy. These missed their lab check: half of 16 in HSE06 were 0.12 to 2.3 eV where the measured activation energy is under 0.09, so a high one doesn't show that the real capture is slow."], "members": [{"member": "(0/-1)", "note": "It lies on the hexagonal site of Si and the hexagonal site of Si. HSE06's is over 2.5. DD-r²SCAN's and HISS's rest on an extended curve."}, {"member": "(-1/-2)", "note": "It lies on the hexagonal site of Si and the hexagonal site of Si. Its own record has further notes. HSE06's and HISS's rest on an extended curve."}, {"member": "(-2/-3)", "note": "It lies on the hexagonal site of Si and the hexagonal site of Si. Its own record has further notes."}]}, {"quantity": "the classical barrier to capturing a hole, in eV, where the level is in the gap and the curves give one under 2.5", "methods_and_checks": ["DFT, in supercells of 120 to 224 sites, with the screened hybrid HSE06, r²SCAN with 1/ε∞ of exact exchange (DD-r²SCAN), the middle-range hybrid HISS and plain r²SCAN. Each has its own band edges and its own curves, along the line between the two charges' minima. A small v is a vacancy. These missed their lab check: half of 16 in HSE06 were 0.12 to 2.3 eV where the measured activation energy is under 0.09, so a high one doesn't show that the real capture is slow."], "members": [{"member": "(0/-1)", "note": "It lies on the hexagonal site of Si and the hexagonal site of Si. HSE06's, DD-r²SCAN's and HISS's rest on an extended curve.", "HSE06": 0.0, "DD-r²SCAN": 0.03, "HISS": 0.0}, {"member": "(-1/-2)", "note": "It lies on the hexagonal site of Si and the hexagonal site of Si. Its own record has further notes. HSE06's and r²SCAN's rest on an extended curve."}, {"member": "(-2/-3)", "note": "It lies on the hexagonal site of Si and the hexagonal site of Si. Its own record has further notes. HSE06's is not found, as the level stops moving. DD-r²SCAN's rests on an extended curve."}]}]}